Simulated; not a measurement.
{"material": "amorphous Zr₀.₉Sr₀.₁O₁.₉ on 4H-SiC", "family": "amorphous insulators on GaN and silicon carbide", "design": {"channel": "4H-SiC", "host": "Zr", "guest": "Sr", "share": 0.1, "nitrogen": 0}, "what": "one cell of amorphous Zr₀.₉Sr₀.₁O₁.₉", "formula": "Sr3Zr31O65", "method": "Quenched from the melt with the learned potential PET-MAD, which also gave the vibrations, and relaxed with its cell in r²SCAN (our DFT code). The gap with vibrations is from one snapshot, so its difference from the gap at rest is noisy. A gap is at Γ. It passes over one filled level for every 20 anions, and up to as many empty ones that are spread over fewer than ten atoms. The optical permittivity is from r²SCAN in VASP.", "check_against_measurements": {"summary": "Barriers for holes were compared with 18 photoemission values from three groups, mostly of simple oxides on GaN. A change of insulator within one group's values was 0.63 eV off, against 1.03 eV for predicting no change, but among the metal oxides alone it was hardly better than predicting no change. Barriers for electrons failed the same check (1.6 eV off, no better than no change), and oxynitrides, the interface's own dipole and the other properties are unchecked.", "properties": {"barrier for holes": {"bar": "missed, with an error in a change of 0.63 eV, where 0.5 was allowed and predicting no change gives 1.03", "least_change_taken_as_resolved": "0.65 eV"}}, "failed": {"barrier for electrons": "an error in a change of 1.63 eV, against a bar of 0.50 and 1.60 for predicting no change"}}, "known_limit": "Against 12 measured cases on GaN and SiC, ten of this method's conduction edges were within about 0.8 eV, as often high as low. MgO's was about 3 eV too low, and that of an oxide of Al and Ti 1.5 eV too high. So a change in the barrier for electrons between insulators was no better than predicting none.", "caveats": ["By our own rule, a cell is partly crystallised if its cations' strongest Bragg peak is over half a perfect crystal's. Glassy ones have 0.15 to 0.4 of it, and some lie between.", "The hybrid's gaps of these glasses can miss those of real films by about 2 eV either way. Silica's is 9.9 eV against a measured 8.9 (Afanas'ev and Stesmans, 2000), and MgO's barriers on GaN are 2.3 eV for holes and 0.1 for electrons, against a measured 1.2 and 2.8 (Supardan and colleagues, 2019)."], "quench_ps": 14.1, "partly_crystallised": false, "density_g_cm3": 5.116, "optical_permittivity_zz": 4.235, "gap_ev": {"r2scan": 4.509, "hse06": 5.457, "dielectric_dependent_pbe0": 6.093, "dielectric_dependent_pbe0_with_vibrations": 5.636}, "cations": {"Sr": {"anions_around": 7.667, "median_bond_angstrom": 2.65}, "Zr": {"anions_around": 6.419, "median_bond_angstrom": 2.124}}, "largest_force_left_ev_angstrom": 0.054, "structure_from_learned_potential": {"lattice_angstrom": [[11.024, 0.0, 0.0], [0.0, 11.024, 0.0], [0.0, 0.0, 11.024]], "sites_fractional": [["Sr", 0.0031, 0.9094, 0.078], ["O", 0.8248, 0.8607, 0.3925], ["O", 0.0012, 0.0424, 0.6785], ["O", 0.9436, 0.0818, 0.9395], ["Zr", 0.2552, 0.6351, 0.0651], ["Zr", 0.8558, 0.0742, 0.7843], ["Zr", 0.5215, 0.7594, 0.4861], ["Zr", 0.4578, 0.3365, 0.9859], ["O", 0.6764, 0.639, 0.5459], ["O", 0.8898, 0.3241, 0.3208], ["O", 0.6868, 0.2031, 0.3437], ["Zr", 0.0419, 0.5458, 0.5511], ["O", 0.9141, 0.588, 0.7036], ["O", 0.7025, 0.6807, 0.8461], ["O", 0.4955, 0.5581, 0.7593], ["Zr", 0.7982, 0.7035, 0.3017], ["Zr", 0.9656, 0.949, 0.5136], ["O", 0.4371, 0.7269, 0.1096], ["Zr", 0.5207, 0.6554, 0.9087], ["O", 0.844, 0.7751, 0.1452], ["O", 0.5219, 0.5072, 0.3775], ["O", 0.3321, 0.9643, 0.3235], ["O", 0.8131, 0.0663, 0.4981], ["O", 0.8822, 0.0683, 0.2264], ["Zr", 0.8223, 0.2506, 0.4883], ["Zr", 0.8612, 0.4133, 0.749], ["O", 0.5936, 0.8218, 0.6469], ["O", 0.7664, 0.9176, 0.7532], ["Zr", 0.0587, 0.7452, 0.7747], ["Zr", 0.3017, 0.1113, 0.2045], ["Sr", 0.2803, 0.4886, 0.7715], ["O", 0.557, 0.3824, 0.1817], ["O", 0.1251, 0.6028, 0.9084], ["O", 0.6624, 0.0982, 0.8419], ["Zr", 0.3324, 0.877, 0.9437], ["Zr", 0.4759, 0.8715, 0.2223], ["O", 0.928, 0.6036, 0.3978], ["Zr", 0.5684, 0.9583, 0.768], ["O", 0.3748, 0.8848, 0.5484], ["O", 0.7999, 0.2293, 0.6919], ["Zr", 0.0156, 0.1852, 0.2633], ["O", 0.6348, 0.6068, 0.0537], ["O", 0.0911, 0.5555, 0.1399], ["O", 0.3301, 0.5409, 0.2227], ["O", 0.2703, 0.1211, 0.5596], ["Zr", 0.0949, 0.1982, 0.9555], ["Zr", 0.8076, 0.6571, 0.0032], ["O", 0.1229, 0.4428, 0.3949], ["O", 0.6191, 0.3327, 0.5302], ["O", 0.5626, 0.9332, 0.4079], ["O", 0.6299, 0.9579, 0.1853], ["O", 0.522, 0.8453, 0.9069], ["Zr", 0.1859, 0.2784, 0.4929], ["O", 0.9325, 0.7984, 0.6243], ["O", 0.3845, 0.7402, 0.3541], ["Zr", 0.567, 0.504, 0.5972], ["Zr", 0.436, 0.049, 0.4913], ["O", 0.6825, 0.4286, 0.733], ["O", 0.3344, 0.6997, 0.8971], ["O", 0.4193, 0.5143, 0.0068], ["O", 0.3759, 0.9819, 0.7918], ["O", 0.001, 0.321, 0.1221], ["O", 0.14, 0.8819, 0.5895], ["O", 0.4358, 0.1661, 0.3442], ["O", 0.0769, 0.9308, 0.3682], ["O", 0.149, 0.6339, 0.668], ["Zr", 0.226, 0.8394, 0.4301], ["O", 0.2034, 0.8012, 0.0788], ["Zr", 0.7689, 0.7413, 0.689], ["Sr", 0.7624, 0.3187, 0.1127], ["O", 0.1401, 0.3979, 0.6214], ["Zr", 0.9834, 0.4794, 0.2706], ["O", 0.0127, 0.1861, 0.4572], ["Zr", 0.6052, 0.2521, 0.7563], ["O", 0.1301, 0.0994, 0.1175], ["O", 0.8655, 0.4965, 0.9385], ["O", 0.3828, 0.9734, 0.0943], ["Zr", 0.3124, 0.5465, 0.4042], ["O", 0.9258, 0.7631, 0.9023], ["O", 0.3772, 0.2191, 0.089], ["Zr", 0.2115, 0.0109, 0.706], ["O", 0.4371, 0.3062, 0.8034], ["O", 0.1954, 0.3618, 0.9585], ["O", 0.3539, 0.3689, 0.4619], ["O", 0.1896, 0.1425, 0.8238], ["O", 0.1706, 0.6635, 0.4359], ["O", 0.9785, 0.3162, 0.8587], ["O", 0.9019, 0.4024, 0.5656], ["Zr", 0.5169, 0.5692, 0.1961], ["O", 0.6285, 0.3053, 0.9413], ["O", 0.4169, 0.614, 0.5511], ["Zr", 0.533, 0.3182, 0.36], ["O", 0.5372, 0.1011, 0.6363], ["O", 0.6124, 0.7146, 0.299], ["Zr", 0.0441, 0.4591, 0.9838], ["O", 0.1937, 0.2175, 0.3115], ["O", 0.829, 0.5432, 0.1856], ["Zr", 0.7314, 0.0155, 0.3211], ["O", 0.1625, 0.8833, 0.8443]]}, "structure_after_r2scan": {"lattice_angstrom": [[10.919, -0.017, -0.088], [-0.017, 11.31, 0.014], [-0.088, 0.014, 10.858]], "sites_fractional": [["Sr", 0.0009, 0.9124, 0.0825], ["O", 0.8197, 0.8603, 0.3994], ["O", 0.006, 0.0412, 0.6757], ["O", 0.9454, 0.0878, 0.9348], ["Zr", 0.2552, 0.6373, 0.0642], ["Zr", 0.8551, 0.0759, 0.778], ["Zr", 0.5194, 0.7607, 0.4916], ["Zr", 0.4355, 0.3381, 0.9745], ["O", 0.677, 0.6445, 0.552], ["O", 0.8852, 0.326, 0.3127], ["O", 0.6842, 0.1994, 0.3571], ["Zr", 0.0418, 0.5442, 0.5517], ["O", 0.9181, 0.5855, 0.7043], ["O", 0.7059, 0.6849, 0.8548], ["O", 0.5033, 0.5661, 0.7609], ["Zr", 0.7995, 0.7045, 0.3094], ["Zr", 0.9656, 0.9389, 0.5137], ["O", 0.441, 0.7244, 0.1083], ["Zr", 0.5224, 0.6595, 0.9135], ["O", 0.8472, 0.7721, 0.1506], ["O", 0.5263, 0.5046, 0.384], ["O", 0.3289, 0.9618, 0.3228], ["O", 0.8207, 0.0642, 0.5042], ["O", 0.8825, 0.0696, 0.2347], ["Zr", 0.8293, 0.2468, 0.4887], ["Zr", 0.8625, 0.4147, 0.7471], ["O", 0.5957, 0.8277, 0.6501], ["O", 0.7685, 0.9192, 0.7625], ["Zr", 0.0625, 0.7406, 0.7793], ["Zr", 0.3029, 0.1086, 0.2032], ["Sr", 0.288, 0.5034, 0.7644], ["O", 0.5516, 0.3829, 0.1863], ["O", 0.1307, 0.5984, 0.9065], ["O", 0.6642, 0.1041, 0.8375], ["Zr", 0.3332, 0.8757, 0.9427], ["Zr", 0.4775, 0.8679, 0.2233], ["O", 0.9294, 0.6022, 0.3997], ["Zr", 0.5698, 0.9625, 0.7732], ["O", 0.3739, 0.8819, 0.5486], ["O", 0.801, 0.2325, 0.6884], ["Zr", 0.0139, 0.1918, 0.2586], ["O", 0.6366, 0.5975, 0.0554], ["O", 0.0888, 0.5531, 0.137], ["O", 0.331, 0.5434, 0.2218], ["O", 0.2686, 0.1202, 0.5588], ["Zr", 0.099, 0.1989, 0.9538], ["Zr", 0.8139, 0.6518, 0.0106], ["O", 0.1233, 0.4423, 0.3913], ["O", 0.6039, 0.3329, 0.5418], ["O", 0.5621, 0.9303, 0.409], ["O", 0.6323, 0.9529, 0.187], ["O", 0.5242, 0.8459, 0.9091], ["Zr", 0.189, 0.2788, 0.4934], ["O", 0.9328, 0.7984, 0.6327], ["O", 0.384, 0.7408, 0.3533], ["Zr", 0.5702, 0.507, 0.5987], ["Zr", 0.4321, 0.0443, 0.4893], ["O", 0.6834, 0.4276, 0.7371], ["O", 0.3342, 0.7036, 0.8938], ["O", 0.4146, 0.5156, 0.0017], ["O", 0.3762, 0.9818, 0.7927], ["O", 0.006, 0.3233, 0.1178], ["O", 0.1408, 0.8808, 0.5854], ["O", 0.4356, 0.1628, 0.3429], ["O", 0.0711, 0.9171, 0.3622], ["O", 0.1504, 0.6383, 0.6641], ["Zr", 0.2242, 0.8338, 0.4259], ["O", 0.2029, 0.7989, 0.0797], ["Zr", 0.7677, 0.7464, 0.6967], ["Sr", 0.7539, 0.3399, 0.0992], ["O", 0.147, 0.4025, 0.6193], ["Zr", 0.9812, 0.4784, 0.2693], ["O", 0.0128, 0.1974, 0.4553], ["Zr", 0.5986, 0.2548, 0.7487], ["O", 0.1271, 0.1004, 0.1173], ["O", 0.8689, 0.4923, 0.9428], ["O", 0.3836, 0.9706, 0.0951], ["Zr", 0.3102, 0.5452, 0.4037], ["O", 0.9316, 0.7549, 0.9084], ["O", 0.3713, 0.2134, 0.0808], ["Zr", 0.2074, 0.0104, 0.7048], ["O", 0.4291, 0.3148, 0.785], ["O", 0.2077, 0.3604, 0.9535], ["O", 0.3519, 0.3672, 0.4517], ["O", 0.1937, 0.1393, 0.8255], ["O", 0.1707, 0.6602, 0.4319], ["O", 0.9863, 0.3195, 0.8537], ["O", 0.9004, 0.4036, 0.5622], ["Zr", 0.5193, 0.5663, 0.1998], ["O", 0.6089, 0.3034, 0.9374], ["O", 0.4151, 0.6119, 0.5521], ["Zr", 0.5284, 0.3169, 0.3645], ["O", 0.5351, 0.0982, 0.6341], ["O", 0.6121, 0.7116, 0.303], ["Zr", 0.0531, 0.4542, 0.9789], ["O", 0.1937, 0.2143, 0.3109], ["O", 0.8244, 0.5469, 0.19], ["Zr", 0.7296, 0.0172, 0.3268], ["O", 0.1613, 0.8833, 0.8426]]}, "run_times": ["r²SCAN and HSE06 on the channel's crystal in our DFT code (8 atoms): 8 s on 16 vCPUs (Intel Xeon).", "melt, quench and vibrations of the glass with PET-MAD, 6 runs (99 atoms): 1,407 to 3,397 s each on 4 vCPUs (AMD EPYC).", "r²SCAN relaxation of the glass in our DFT code, 6 runs (99 atoms): 95 to 653 s each on 16 vCPUs (AMD EPYC, Intel Xeon).", "levels of the glass in our DFT code, once with HSE06 and twice with dielectric-dependent PBE0, 6 runs (99 atoms): 239 to 383 s each on 16 vCPUs (AMD EPYC, Intel Xeon).", "melt and quench of the insulator on the channel with PET-MAD, 10 runs (273 atoms): 1,132 to 1,866 s each on 16 vCPUs (AMD EPYC).", "r²SCAN relaxation of the stack in our DFT code, 10 runs (369 atoms): 222 to 398 s each on 16 vCPUs (AMD EPYC, Intel Xeon)."]}